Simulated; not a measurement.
{"formula": "LaPdGeN", "space_group": "P4/nmm", "property": "relaxed structure and formation energy", "method": {"name": "r²SCAN", "program": "dft", "known_error": "On compounds other than oxides and halides in our tests, it missed measured formation enthalpies by 0.06 eV per atom and volumes by 1.6% on average. Its competing phases and elements may have used any of our builds. Put on one zero, their energies agreed within 0.13 meV per atom in nine of ten, but about one magnetic run in fifty ended in another state."}, "notes": ["A learned potential took the relaxation's first steps, and DFT finished it. No distortion of lower symmetry was looked for, except any that an order of spins or orbitals brings, so the crystal may be unstable against one.", "The hull is built from a list of measured and predicted phases of these elements, in the same method. Most of those were relaxed by a learned potential and then loosely by DFT, which in a few left the potential's cell as it was.", "In our tests the cohesive energies of 22 transition metals missed by 0.4 eV per atom on average, and a compound carries its elements' errors in proportion.", "The states at the Fermi level are averaged over about 0.1 eV.", "Our list of phases has no other structure of this formula, so none was compared."], "values": {"formation_energy_eV_per_atom": -1.03, "energy_above_hull_meV_per_atom": 0, "cohesive_energy_eV_per_atom": 5.21, "band_gap_eV": 0.0, "states_at_fermi_level_per_eV_per_atom": 0.41, "unenhanced_sommerfeld_coefficient_mJ_per_K2_per_mol_of_atoms": 0.96, "density_g_per_cm3": 7.85, "volume_Å3_per_atom": 17.56, "magnetic_order": "none", "dimensions_of_bonding": 3, "is_polar": false, "nearest_neighbours_Å": {"Ge–N": 1.89, "La–N": 2.37, "Pd–Ge": 2.48}, "neighbours": {"La": "5 N (1 at 2.37 and 4 at 2.82 Å), 4 Ge at 3.26 Å, 4 Pd at 3.71 Å and 8 La (4 at 3.84 and 4 at 3.98 Å)", "Pd": "4 Ge at 2.48 Å and 4 Pd at 2.81 Å", "Ge": "1 N at 1.89 Å, 4 Pd at 2.48 Å and 4 La at 3.26 Å", "N": "1 Ge at 1.89 Å and 5 La (1 at 2.37 and 4 at 2.82 Å) [NGeLa₅ octahedron, uneven bonds, angles 85 to 95°]"}, "shortest_distances_of_other_pairs_Å": {"Ge–Ge": 3.98}, "lowest_mixture_of_other_formulas": [{"formula": "La5Ge3N9", "space_group": "Aea2", "share_of_atoms": 0.34, "formation_energy_eV_per_atom": -1.076, "structure_is_by_analogy": true}, {"formula": "LaPd5Ge3", "space_group": "Pnma", "share_of_atoms": 0.27, "formation_energy_eV_per_atom": -0.737, "structure_is_by_analogy": true}, {"formula": "LaPd2Ge2", "space_group": "I4/mmm", "share_of_atoms": 0.25, "formation_energy_eV_per_atom": -0.886, "structure_is_from": "the Materials Project"}, {"formula": "LaN", "space_group": "I4mm", "share_of_atoms": 0.14, "formation_energy_eV_per_atom": -1.531, "structure_is_from": "our own calculations"}], "energy_above_that_mixture_meV_per_atom": -29}, "structure": {"origin_choice": 2, "cell": {"a": 3.98, "c": 8.867}, "sites": [["La", "2c", 0.25, 0.25, 0.3526], ["Pd", "2a", 0.75, 0.25, 0], ["Ge", "2c", 0.25, 0.25, 0.8334], ["N", "2c", 0.25, 0.25, 0.6202]], "relaxed_in": "r²SCAN", "before_relaxation": {"source": "a calculated one from the Alexandria database", "space_group": "P4/nmm", "origin_choice": 2, "cell": {"a": 4, "c": 8.928}, "sites": [["La", "2c", 0.25, 0.25, 0.3543], ["Pd", "2a", 0.75, 0.25, 0], ["Ge", "2c", 0.25, 0.25, 0.8315], ["N", "2c", 0.25, 0.25, 0.6184]]}}, "notes_on_the_results": {"notes": ["Through its 5 N, La shares edges with 8 La, and corners with 4 La (La–N–La 170°). That count leaves out Pd and Ge.", "The formation energy is relative to double hcp La, fcc Pd (ferromagnetic in r²SCAN, unlike the real metal; the moments lower that metal by about 10 meV per Pd atom), diamond Ge and N₂ molecules.", "The LaN in the mixture lies 12 meV per atom below a measured form, which is in space group Fm-3m (COD 1537959).", "No lower state came from starting with parallel or opposed spins."]}, "run_times": {"relaxation_and_ground_state": ["The learned potential PET-MAD, first guess at the structure, which DFT may not use (8 atoms): 9 s on 4 vCPUs (Intel Xeon).", "r²SCAN single point, 8 runs: from 7 s (8 atoms, 256 k-points, light settings) to 26 s (16 atoms, 128 k-points, spin-polarised, light settings) on 4 vCPUs (AMD EPYC), summing to 2.0 min.", "r²SCAN single point, 2 runs (16 atoms, 128 k-points, spin-polarised, light settings): 8 to 9 s each on 16 vCPUs (AMD EPYC).", "r²SCAN relaxation (8 atoms, 294 k-points, 6 steps): 11 s on 4 vCPUs (AMD EPYC).", "r²SCAN single point with band energies (8 atoms, 294 k-points, bands at 160 k-points): 20 s on 4 vCPUs (AMD EPYC).", "Together these used 15 vCPU-minutes."]}}